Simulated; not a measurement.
{"formula": "Ca2RuNbO6", "space_group": "P2_1/m", "property": "Mössbauer parameters", "of": {"nucleus": "99Ru"}, "method": {"name": "r²SCAN", "program": "dft", "known_error": "In our tests its isomer shifts missed 11 measured ones by 0.06 mm/s on average, of a range of 1.9."}, "notes": ["The parameters are for atoms at rest. Velocities are for the γ ray of 89.4 keV. The coupling is eQVzz, for the excited level's tabulated quadrupole moment Q of +231 mb (Stone, IAEA, INDC(NDS)-0833, 2021).", "The hyperfine field rests on the calculated magnetic order, leaves out its orbital and dipolar parts, which can be as large, and isn't given as a value. In our tests on two oxides, with parallel spins, it was 0.9 and 2.9 times the measured one.", "The isomer shift is against Ru metal, from the density at the nucleus by a straight line that is fitted to the measured shifts of 11 sites. Four of those are complex ions, which we calculated in salts of our own choice. We haven't compared this nucleus's calculated couplings with measured ones.", "The gradients are those of the magnetic state, whose order, uneven filling of the orbitals or slight distortion can give a site a gradient or an asymmetry that the structure's symmetry forbids.", "The gradient at Ru depends on how its open d shell is filled, which spin–orbit coupling, left out here, can change. In our tests on four salts of Fe with nearly degenerate d orbitals, the splittings were mostly 1.6 to 3 times too large.", "The remaining notes are on the crystal's structure and ground state.", "Without a U, r²SCAN can turn an insulating oxide or halide with moments into a metal.", "r²SCAN can give a metal moments that are too large, or that the real one lacks, and can choose the wrong order."], "caution": "Some of these results are doubtful; see the notes after them.", "values": {"sites": {"Ru": {"isomer_shift_mm_per_s": -0.59, "quadrupole_coupling_mm_per_s": 0.29, "Vzz_1e21_V_per_m2": 3.69, "asymmetry": 0.24, "Vzz_axis": "towards a neighbouring O", "contact_hyperfine_field_T": null}}}, "structure": {"cell": {"a": 5.416, "b": 7.726, "c": 5.629, "beta": 89.99}, "sites": [["Ca", "2e", 0.0122, 0.25, 0.4338], ["Ca", "2e", 0.4811, 0.25, 0.9521], ["Ru", "2a", 0, 0, 0], ["Nb", "2d", 0.5, 0, 0.5], ["O", "2e", 0.5943, 0.25, 0.5295], ["O", "2e", 0.904, 0.25, 0.0256], ["O", "4f", 0.2072, 0.0467, 0.6983], ["O", "4f", 0.3037, 0.0488, 0.2131]], "relaxed_in": "r²SCAN", "starting_structure": "a calculated one from the Open Quantum Materials Database"}, "ground_state": {"method": "r²SCAN", "program": "dft", "energy_above_hull_meV_per_atom": 28, "magnetic_order": "ferromagnetic", "kind_of_order_is_decided_in_this_method": false}, "notes_on_the_results": {"notes": ["At Ru, a coarser mesh of k-points changes the quadrupole coupling by 0.03 mm/s.", "At Ru the calculation gives a contact hyperfine field of −15.7 T, counted as positive along the crystal's net spin moment.", "By Löwdin's projections, Ru's d orbitals hold 6.50 electrons, and dxy + dx²−y² − (dxz + dyz)/2 − dz² is +0.25, with z along the axis of Vzz. These counts move charge from anions to cations, so they compare only between sites with like neighbours, and to about 0.03 electron. A positive imbalance makes Vzz more positive, but uneven p orbitals, which aren't counted, often outweigh it.", "The remaining notes are on the crystal's structure and ground state.", "The magnetic order is undecided, since the lowest states are too close to rank with confidence.", "The ground state leaves out spin–orbit coupling, which is strong on Ru, and can change or remove the moments, and with them the order and any gap."]}, "run_times": {"this_property": ["r²SCAN single point with electric field gradients, 2 runs (20 atoms, spin-polarised): 62 s (392 k-points) and 95 s (768 k-points) on 16 vCPUs (AMD EPYC).", "r²SCAN single point (20 atoms, 512 k-points, spin-polarised): 94 s on 16 vCPUs (AMD EPYC).", "Together these used 67 vCPU-minutes."]}}